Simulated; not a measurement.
{"formula": "In2SeS", "space_group": "P3m1", "property": "large polarons", "method": {"name": "r²SCAN+rVV10, by Fröhlich's model and Feynman's solution of it, from the band masses, the Born charges and the vibrations at Γ, with the response to a field in r²SCAN", "program": "dft", "known_error": "In our tests on six simple semiconductors and halides, the electrons' coupling lay within 20% of the value that follows from measurements in five (listed by Devreese, arXiv:cond-mat/0004497) and was half of it in CuCl (whose measured phonon we took from memory), and holes, edges of d or f bands and compounds of Pb, Bi or Po weren't tested."}, "notes": ["Spin–orbit coupling is left out. Where an edge is made of the levels of In or Se, other than s levels, it can change that carrier's mass severalfold, and the other values change with the mass.", "Masses are in electron masses, at the polar phonons' energy from each band edge, and α is the Fröhlich coupling. The model leaves out short-range forces, which can trap a carrier whatever its α."], "caution": "Some of these results are doubtful; see the notes after them.", "values": {"electron_frohlich_coupling": null, "electron_polaron_binding_meV": null, "electron_polaron_mass_m_e": null, "hole_frohlich_coupling": null, "hole_polaron_binding_meV": null, "hole_polaron_mass_m_e": null, "mean_longitudinal_polar_phonon_meV": null}, "structure": {"cell": {"a": 4.01, "c": 9.244}, "sites": [["In", "1a", 0, 0, 0], ["In", "1b", "1/3", "2/3", 0.4262], ["Se", "1a", 0, 0, 0.5609], ["S", "1b", "1/3", "2/3", 0.1664]], "relaxed_in": "r²SCAN+rVV10", "starting_structure": "a calculated one from the Alexandria database"}, "ground_state": {"method": "r²SCAN+rVV10", "program": "dft", "energy_above_hull_meV_per_atom": 159, "magnetic_order": "none"}, "notes_on_the_results": {"notes": ["A polar vibration is so soft that the coupling depends on small errors in the forces. The lowest polar one lies at 22 cm⁻¹, and its kinetic energy is 75% In and 16% Se. Adding (2.5 meV)² to the square of each vibration's energy changes the coupling by more than our limit of 8%.", "ε∞ is 6.40 and ε₀ is 9.59, and 1/ε∞ − 1/ε₀, as a mean over directions, is 0.0495. The longitudinal polar modes that screen most lie between 19 and 25 meV. Of all this, only ε∞ counts as a value.", "Electrons, at A: the conductivity mass is 0.20, and α uses ⟨√m⟩² = 0.20. Summed over the polar modes, α is 0.58, and with a mean phonon of 21 meV the length √(ħ/2mω) is 29.6 Å. The polaron is bound by 12.5 meV, and its mass is 0.22. None of these numbers for the electrons counts as a value, since they rest on that soft vibration.", "Holes, at K: the conductivity mass is 0.63, and α uses ⟨√m⟩² = 0.63. Summed over the polar modes, α is 1.04, and with a mean phonon of 21 meV the length √(ħ/2mω) is 16.8 Å. The polaron is bound by 22.4 meV, and its mass is 0.75. None of these numbers for the holes counts as a value, since they rest on that soft vibration.", "In this method a strain lowers the structure's energy, so it is mechanically unstable, and these values are for it undistorted.", "With so narrow a calculated gap, ε∞ and a light band's mass can be far off, and the polarons' values with them.", "The remaining notes are on the crystal's structure and ground state.", "At its size, the gap in r²SCAN+rVV10 is typically 20 to 40% too narrow, by our tests, and can be under half the real one."]}, "run_times": {"this_property": ["r²SCAN+rVV10 finite-difference Γ-point phonons with their ground state (4 atoms, 144 k-points): 18 s on 16 vCPUs (AMD EPYC).", "r²SCAN DFPT permittivity and Born charges with their ground state (4 atoms, 144 k-points, further k-points of its own for the field's response): 23 s on 4 vCPUs (Intel Xeon 6975P-C).", "r²SCAN+rVV10 single point with band energies, 2 runs (4 atoms, 243 k-points): 10 s (bands at 70 k-points) and 11 s (bands at 56 k-points) on 4 vCPUs (AMD EPYC).", "Together these used 7.7 vCPU-minutes."]}}